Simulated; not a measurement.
{"formula": "CsNaNp2Cl8", "space_group": "C2/m", "property": "magnetic ground state among collinear orders", "method": {"name": "r²SCAN+rVV10", "program": "dft", "known_error": "On compounds of Ce, Yb and the actinides in our tests, it told rightly whether a magnet has a net moment or is an antiferromagnet in 29 of 41, and gave moments to 30 of 43 that have no magnetic order."}, "notes": ["The moments are spins alone, and a site's is that within a sphere whose radius is about 0.4 of its atom's shortest bond.", "The values with spin–orbit coupling rest on a further run, with no atom moved and the spins started along c. All the others leave it out. A small change in an actinide's spin doesn't show that the coupling matters little.", "A partly filled 5f shell has several states in r²SCAN, and a calculation can end in one that is up to 0.1 eV per atom above the lowest, with another gap and another ranking of the magnetic orders.", "The moments on neptunium are the spins alone, without the orbital moment, which opposes the spin and is usually as large or larger. The real moments on neptunium, and their order, may be quite different, or they may vanish.", "r²SCAN puts the filled 5f levels of neptunium too high and the empty ones too low, so the real gap may be much wider than r²SCAN's, as it was by 1.5 to 2 eV in our tests of three dioxides."], "caution": "Some of these results are doubtful; see the notes after them.", "structure": {"cell": {"a": 16.576, "b": 4.864, "c": 8.554, "beta": 99.22}, "sites": [["Cs", "2a", 0, 0, 0], ["Na", "2d", 0, 0.5, 0.5], ["Np", "4i", 0.2449, 0, 0.7504], ["Cl", "4i", 0.0819, 0, 0.6525], ["Cl", "4i", 0.228, 0, 0.393], ["Cl", "4i", 0.3122, 0, 0.0797], ["Cl", "4i", 0.411, 0, 0.7427]], "relaxed_in": "r²SCAN+rVV10", "starting_structure": "a calculated one from the Alexandria database"}, "values": {"magnetic_order": "ferromagnetic", "kind_of_order_is_decided_in_this_method": false, "net_moment_μB_per_formula_unit": 8.0, "magnetisation_T": 0.27, "site_moments_μB": {"Np": 3.67}, "with_spin_orbit": {"sizes_of_spin_moments_μB": {"Np": 3.54}, "net_spin_moment_μB_per_formula_unit": 7.76}, "without_it_on_the_same_k_points": {"sizes_of_spin_moments_μB": {"Np": 3.67}, "net_spin_moment_μB_per_formula_unit": 8.0}, "list_of_orders": [{"order": "spins opposed in none of the Np–Np pairs at 4.86 Å, none at 4.89 Å, all at 4.95 Å and none at 8.55 Å", "energy_meV_per_magnetic_atom": -1.0}, {"order": "spins opposed in none of the Np–Np pairs at 4.86 Å, all at 4.89 Å, none at 4.95 Å and none at 8.55 Å", "energy_meV_per_magnetic_atom": -0.5}, {"order": "parallel spins", "energy_meV_per_magnetic_atom": 0}, {"order": "spins opposed in none of the Np–Np pairs at 4.86 Å, all at 4.89 Å, none at 4.95 Å and all at 8.55 Å", "energy_meV_per_magnetic_atom": 0.4}, {"order": "spins opposed in all of the Np–Np pairs at 4.86 Å, half at 4.89 Å, half at 4.95 Å and all at 8.55 Å", "energy_meV_per_magnetic_atom": 1.3}]}, "ground_state": {"method": "r²SCAN+rVV10", "program": "dft", "energy_above_hull_meV_per_atom": 64}, "notes_on_the_results": {"notes": ["By their coarse meshes of k-points, the list's energies can be several meV off.", "The crystal's relaxation moved far from the starting structure.", "The crystal's relaxation began in space group P-1 with 12 atoms in the primitive cell, and ended within 0.03 Å of the higher symmetry of space group C2/m.", "The magnetic order is undecided, since the lowest states are too close to rank with confidence. One of them has opposed spins and no net moment, and the values are for another.", "This is the lowest state found from 15 collinear starts. The list's distances and energies, per Np, are from rougher runs with fewer k-points, on the structure relaxed from parallel spins. With the two compared states relaxed and with the full k-points, the lowest of them no longer lies lower. The gap depends on the order: in r²SCAN+rVV10 and on the same k-points, another state, with opposed spins and no net moment, has a gap that is 0.07 eV wider. The list leaves out further states, from +1.0 up."]}}